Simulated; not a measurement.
{"formula": "Sr5Cr3O12F", "space_group": "P2_1", "property": "band gap", "method": {"name": "HSE06, without phonons or spin–orbit coupling", "program": "dft", "known_error": "In our tests on 44 magnetic insulators of 3d metals, HSE06 missed the measured gap, mostly an edge of absorption, by 0.7 eV on average, and was usually too wide."}, "notes": ["HSE06 can hold up moments and open a false gap in a compound that is really a metal, as many with one d electron or a mixed valence are.", "The remaining notes are on the crystal's structure and ground state.", "r²SCAN+U can choose the wrong magnetic order, or give one to a crystal that really has none.", "With a U, an order of the d orbitals can distort a crystal far more than it really does."], "caution": "The crystal's structure or ground state is in some doubt; see the notes after the results.", "values": {"band_gap_eV": 2.29, "gap_type": "direct", "valence_top_at": "Γ", "conduction_bottom_at": "Γ", "least_direct_gap_eV": 2.29, "sizes_of_the_largest_moments_within_atomic_spheres_μB": {"Cr": 0.78}}, "structure": {"cell": {"a": 9.952, "b": 7.437, "c": 9.953, "beta": 119.99}, "sites": [["Sr", "2a", 0.0095, 0, 0.2598], ["Sr", "2a", 0.2407, 0.9968, 0.75], ["Sr", "2a", 0.2495, 0.4976, 0.5096], ["Sr", "2a", 0.3331, 0.749, 0.1686], ["Sr", "2a", 0.3337, 0.249, 0.1654], ["Cr", "2a", 0.0304, 0.5003, 0.1309], ["Cr", "2a", 0.3689, 0.4964, 0.8992], ["Cr", "2a", 0.3996, 0.9969, 0.5305], ["O", "2a", 0.0891, 0.3171, 0.2475], ["O", "2a", 0.0942, 0.6829, 0.2478], ["O", "2a", 0.1282, 0.5014, 0.0312], ["O", "2a", 0.1662, 0.9958, 0.9793], ["O", "2a", 0.2507, 0.6781, 0.8366], ["O", "2a", 0.2535, 0.3128, 0.8497], ["O", "2a", 0.3131, 0.0011, 0.3339], ["O", "2a", 0.34, 0.1792, 0.5887], ["O", "2a", 0.3483, 0.8134, 0.5947], ["O", "2a", 0.403, 0.4974, 0.3722], ["O", "2a", 0.4685, 0.5004, 0.0966], ["O", "2a", 0.4796, 0.4977, 0.8133], ["F", "2a", 0.0004, 0.9926, 0.5002]], "relaxed_in": "r²SCAN+U (U = 1 eV on Cr)", "starting_structure": "a calculated one from the Materials Project"}, "ground_state": {"method": "r²SCAN+U", "program": "dft", "energy_above_hull_meV_per_atom": 0, "band_gap_eV": 0.54, "magnetic_order": "ferromagnetic", "kind_of_order_is_decided_in_this_method": false}, "notes_on_the_results": {"notes": ["Both edges belong to the majority spin.", "The remaining notes are on the crystal's structure and ground state.", "The crystal's structure is within 0.1 Å of space group P6_3.", "The crystal's relaxation began in space group P6_3/m with 42 atoms in the primitive cell, and didn't keep that symmetry.", "The magnetic order is undecided, since the lowest states are too close to rank with confidence.", "The gap depends on the order: in r²SCAN+U and on the same k-points, another state, with opposed spins and no net moment, has a gap that is 0.07 eV wider."]}, "run_times": {"this_property": ["HSE06 single point with band energies (42 atoms, 20 k-points, bands at 2 k-points, spin-polarised): 34 min on 32 vCPUs (Intel Xeon)."]}}